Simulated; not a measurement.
{"formula": "LaAu11Ga", "space_group": "C2/m", "property": "electric field gradients and quadrupole couplings", "method": {"name": "r²SCAN", "program": "dft", "known_error": "These runs use's own PAW data, which differ from the ground state's."}, "notes": ["The gradients are for atoms at rest. Vzz is the tensor's principal value of largest size. A coupling is the size of eQVzz/h, for the isotope's tabulated quadrupole moment Q (Stone, IAEA, INDC(NDS)-0833, 2021). A site's number counts its element's sites in the structure's order.", "Spin–orbit coupling is left out, which can move the gradients at and beside Au. In our tests it moved some heavy elements' by next to nothing, and Bi's in Bi₂Se₃ by over half."], "caution": "Some of these results are doubtful; see the notes after them.", "values": {"sites": {"La": {"Vzz_1e21_V_per_m2": -2.52, "asymmetry": 0.39, "isotope": "139La", "quadrupole_coupling_size_MHz": 12.5, "highest_NQR_line_MHz": 2.64}, "Au1": {"Vzz_1e21_V_per_m2": -12.9, "asymmetry": 0.7, "Vzz_axis": "along b", "isotope": "197Au", "quadrupole_coupling_size_MHz": 170, "highest_NQR_line_MHz": 91.7}, "Au2": {"Vzz_1e21_V_per_m2": 18.9, "asymmetry": 0.77, "Vzz_axis": "at 67° to its shortest bond (to Au)", "isotope": "197Au", "quadrupole_coupling_size_MHz": 251, "highest_NQR_line_MHz": 137}, "Au3": {"Vzz_1e21_V_per_m2": -16.5, "asymmetry": 0.17, "Vzz_axis": "at 35° to its shortest bond (to Ga)", "isotope": "197Au", "quadrupole_coupling_size_MHz": 218, "highest_NQR_line_MHz": 110}, "Au4": {"Vzz_1e21_V_per_m2": -13.5, "asymmetry": 0.89, "Vzz_axis": "at 23° to its shortest bond (to Au)", "isotope": "197Au", "quadrupole_coupling_size_MHz": 179, "highest_NQR_line_MHz": 101}, "Ga": {"Vzz_1e21_V_per_m2": -9.3, "asymmetry": 0.06, "isotope": "69Ga", "quadrupole_coupling_size_MHz": 38.5, "highest_NQR_line_MHz": 19.2}}}, "structure": {"cell": {"a": 5.498, "b": 13.278, "c": 7.112, "beta": 106.89}, "sites": [["La", "2a", 0, 0, 0], ["Au", "2c", 0, 0, 0.5], ["Au", "4e", 0.25, 0.25, 0], ["Au", "8j", 0.0708, 0.3947, 0.2197], ["Au", "8j", 0.1359, 0.1776, 0.348], ["Ga", "2d", 0, 0.5, 0.5]], "relaxed_in": "r²SCAN", "starting_structure": "a calculated one from the Alexandria database"}, "ground_state": {"method": "r²SCAN", "program": "dft", "energy_above_hull_meV_per_atom": 20, "magnetic_order": "none"}, "notes_on_the_results": {"notes": ["By Löwdin's projections in the DFT code, Au2's d orbitals hold 9.73 electrons, and dxy + dx²−y² − (dxz + dyz)/2 − dz² is 0.00, with z along the axis of Vzz; Au3's d orbitals hold 9.70 electrons, and dxy + dx²−y² − (dxz + dyz)/2 − dz² is +0.04, with z along the axis of Vzz; Au4's d orbitals hold 9.76 electrons, and dxy + dx²−y² − (dxz + dyz)/2 − dz² is +0.01, with z along the axis of Vzz. These counts move charge from anions to cations, so they compare only between sites with like neighbours, and to about 0.03 electron. A positive imbalance makes Vzz more positive, but uneven p orbitals, which aren't counted, often outweigh it.", "The gradient at Au1, Au2, Au3 and Au4 is less sure than the known error says. Those of linear gold(I) were 11 to 38% too small, and those of square-planar gold(III) up to 1.9 mm/s off, most of all where the measured one is near zero.", "At La and Ga, a coarser mesh of k-points may change the gradient by up to a quarter, or by 0.04 × 10²¹ V/m² where it is small.", "Where the asymmetry is near 1, Vzz's sign and axis say little."]}, "run_times": {"this_property": ["r²SCAN single point with electric field gradients (13 atoms, 756 k-points): 92 s on 16 vCPUs (Intel Xeon).", "r²SCAN single point with electric field gradients on a coarser k-mesh as a check (13 atoms, 420 k-points): 2.5 min on 4 vCPUs (Intel Xeon).", "r²SCAN single point (13 atoms, 420 k-points): 33 s on 16 vCPUs (AMD EPYC).", "Together these used 43 vCPU-minutes."]}}